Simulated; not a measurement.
{"formula": "Li2MoO4", "space_group": "R-3", "property": "relaxed structure and ground state", "method": {"name": "MS2", "program": "VASP 6.6.1", "in_general": "The crystal is relaxed with density functional theory in VASP, a plane-wave PAW code, using MS2, a meta-GGA functional, with spin. DFT starts from a learned potential's guess (PET-MAD or PET-OMat) where that lies near the starting structure, and from the starting structure too where the guess goes far. A few collinear magnetic orders are tried wherever a moment survives, and the relaxation keeps the starting symmetry unless such an order lowers it. All this is at 0 K, for perfectly ordered crystals, without zero-point energy, spin–orbit coupling, a Hubbard U or long-range dispersion forces. VASP gives the energies, forces and stresses, and our own optimiser moves the atoms and the cell, with the stress corrected for the finite cutoff. In our tests, runs on one structure settled in states up to 0.17 eV per atom apart, and volumes were up to 8% too small."}, "structure": {"cell": {"a": 14.299, "c": 9.521}, "sites": [["Li", "18f", 0.0189, 0.2114, 0.4138], ["Li", "18f", 0.0224, 0.2139, 0.0848], ["Mo", "18f", 0.0189, 0.2145, 0.7495], ["O", "18f", 0.0011, 0.3281, 0.748], ["O", "18f", 0.087, 0.2129, 0.5951], ["O", "18f", 0.0892, 0.2148, 0.9032], ["O", "18f", 0.098, 0.2089, 0.2495]], "relaxed_in": "MS2", "starting_structure": "a measured one from the Crystallography Open Database", "before_relaxation": {"space_group": "R-3", "cell": {"a": 14.318, "c": 9.576}, "sites": [["Li", "18f", 0.0194, 0.2117, 0.4139], ["Li", "18f", 0.0242, 0.2136, 0.0851], ["Mo", "18f", 0.0193, 0.2151, 0.7494], ["O", "18f", 0.0019, 0.3283, 0.7487], ["O", "18f", 0.0875, 0.2138, 0.5965], ["O", "18f", 0.0889, 0.2145, 0.9019], ["O", "18f", 0.0996, 0.2098, 0.2502]]}}, "values": {"volume_Å3_per_atom": 13.38, "density_g_per_cm3": 3.08, "formation_energy_eV_per_atom": -2.194, "band_gap_eV": 4.69, "least_direct_gap_eV": 4.73, "magnetic_order": "none"}, "measured": ["Measured at 150 K: a = 14.318 Å and c = 9.576 Å (Yip et al., Dalton Transactions, 2009; COD 7024042). The relaxed volume is 0.8% smaller. In the measured cell, the relaxed fractional coordinates put every atom within 0.03 Å of its measured place."], "notes_on_the_results": {"notes": ["Relaxed Li₂MoO₄: space group R-3, 42 atoms in the primitive cell, 13.38 Å³ per atom, 3.08 g/cm³", "Neighbours: Li1 and Li2 have 4 O at 1.93 to 1.98 Å [LiO₄ tetrahedron, angles 101 to 116°]. Mo has 4 O at 1.77 Å [MoO₄ tetrahedron]. O1, O2, O3 and O4 have 1 Mo at 1.77 Å and 2 Li at 1.93 to 1.98 Å. The shortest Li–Li distance is 3.13 Å and Li–Mo 3.19 Å.", "Formation energy: −2.194 eV per atom, from bcc Li (space group Im-3m), bcc Mo (space group Im-3m) and O₂ molecules.", "Magnetism: no moments survive from a start with parallel spins.", "Band gap (MS2): 4.69 eV, indirect, from Γ to a point near the zone-boundary point k = (1, 0, 0). The least direct gap is 4.73 eV, at a point near k = (0.83, −0.82, 0.03). Here k is in the reciprocal axes of the conventional cell."]}, "run_times": {"this_calculation": ["The learned potential PET-MAD, first guess at the structure, which DFT may not use (42 atoms): 11 s on 4 vCPUs (AMD EPYC).", "VASP, MS2 single point, 2 runs (42 atoms): 8.0 min (2×2×2 k-mesh, spin-polarised, light settings) and 17 min (54 k-points) on 16 vCPUs (AMD EPYC).", "The learned potential PET-OMat, finite-difference Hessian to precondition DFT's relaxation (42 atoms): 14 s on 4 vCPUs (AMD EPYC).", "VASP, MS2 relaxation (42 atoms, 2×2×2 k-mesh, 3 steps): 13 min on 16 vCPUs (AMD EPYC).", "VASP, MS2 single point with band energies (42 atoms, 3×3×3 k-mesh, bands at 90 k-points): 79 min on 16 vCPUs (AMD EPYC).", "Together these used 31 vCPU-hours."]}}